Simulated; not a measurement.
{"material": "amorphous Be₁O₀.₆₁N₀.₂₆ on monolayer WSe₂", "family": "amorphous insulators on monolayer channels", "design": {"channel": "WSe2", "host": "Be", "guest": null, "share": 0.1, "nitrogen": 0.3}, "what": "one periodic stack of amorphous Be₁O₀.₆₁N₀.₂₆ and monolayer WSe₂, with two interfaces", "formula": "Be103W12H8N28O65Se24", "method": "A stack is periodic, with one perfect trigonal prismatic sheet of 12 formula units between the two faces of a film of the insulator. The film was melted and quenched alone by the learned potential PET-MAD, with every mass set to 25 u, and four hydrogens on each face, which extra anions balance (two H₂O in an oxide). Restraints kept it within 21 Å, the anions apart, and each hydrogen on an anion near its face. That potential, with D3's dispersion, laid the sheet on the film and set the stack's height. Then r²SCAN+rVV10 relaxed its atoms for up to about eight steps at Γ, and r²SCAN at one other k-point lined up the sheet and the film's middle by the potentials at their atoms. The insulator's edges are medians over 6 cells of the glass alone, which PET-MAD quenched and r²SCAN relaxed. They are from PBE0 with 1/ε∞ of exact exchange, in one snapshot of PET-MAD's zero-point and 300 K vibrations. The sheet is cut from the 2H crystal, as r²SCAN+rVV10 relaxes that. Its edges are the free sheet's in HSE06, each moved as spin–orbit coupling moves r²SCAN's. The code is our DFT code, but for the crystal, the spin–orbit shifts and the glass's ε∞, which are VASP's.", "check_against_measurements": {"summary": "This method failed its check, against 20 barriers for holes by photoemission on MoS₂ and WS₂ of one or more layers. A change of insulator was 1.31 eV off (root mean square), where 0.5 was allowed and predicting no change gives 1.28. The values were 1.0 eV off, and the worst, one each of TiO₂ and ZnO, 2.5 eV. Three changes of channel on silica were 0.95 eV off, against 0.57. Six conduction edges by internal photoemission were from 0.4 eV too low to 1.4 eV too high. These figures are from before hydrogen was tethered to the anions in the melt. The channel's gap, which the barrier for electrons subtracts, is unchecked, as are the density, the permittivity and the bonds.", "properties": {}}, "caveats": ["The barriers rest on the dipoles of the film's faces, which the potential and the assumed amount of hydrogen set, and the standard errors leave that out. The potential feels no long-range field, and nothing keeps a film unpolarised. So a stack's barriers are for the film's middle, between faces whose own can differ by 2 eV. An insulator that is grown on a sheet may meet it quite differently, and its screening of the sheet's gap isn't included.", "A stack has a gap if r²SCAN gives it over 0.3 eV at its one k-point. The others are averaged in, and the mean is unsound if they are the majority.", "By our own rule, a cell is partly crystallised if its cations' strongest Bragg peak is over half a perfect crystal's. Glassy ones have 0.15 to 0.4 of it, and some lie between.", "The hybrid's gaps of these glasses can miss those of real films by about 2 eV either way. Silica's is 9.9 eV against a measured 8.9 (Afanas'ev and Stesmans, 2000).", "The quick quench leaves defects in some films, such as molecules of water, or silicon with under four anions."], "this_stack": {"electron_barrier_ev": 3.235, "hole_barrier_ev": 1.587, "r2scan_gap_at_one_k_point_ev": 1.797}, "mean_of_all_stacks": {"electron_barrier_ev": 3.007, "hole_barrier_ev": 1.815, "percent_with_a_gap": 100.0}, "partly_crystallised": false, "strongest_bragg_peak_of_the_cations": 0.135, "closest_pair_across_without_hydrogen": {"atoms": "Se–Be", "angstrom": 2.39}, "hydrogens_on_no_anion": 0, "oxygens_with_two_or_more_hydrogens": 0, "quench_ps": 15.6, "structure_from_learned_potential": {"lattice_angstrom": [[11.424, 0.0, 0.0], [-5.712, 9.894, 0.0], [0.0, 0.0, 23.862]], "sites_fractional": [["W", 0.216, 0.6629, 0.074], ["Se", 0.8825, 0.3286, 0.0036], ["Se", 0.8823, 0.3292, 0.1428], ["W", 0.3833, 0.996, 0.0736], ["Se", 0.0505, 0.6621, 0.0032], ["Se", 0.0495, 0.6633, 0.1435], ["W", 0.2179, 0.1631, 0.0729], ["Se", 0.884, 0.8289, 0.0028], ["Se", 0.886, 0.8309, 0.1427], ["W", 0.3806, 0.4931, 0.0743], ["Se", 0.0501, 0.163, 0.0033], ["Se", 0.0506, 0.1616, 0.1417], ["W", 0.549, 0.8314, 0.0746], ["Se", 0.2151, 0.495, 0.0046], ["Se", 0.2147, 0.4949, 0.1438], ["W", 0.5489, 0.3279, 0.0735], ["Se", 0.2178, 0.9963, 0.0032], ["Se", 0.2164, 0.9963, 0.1431], ["W", 0.72, 0.6638, 0.0738], ["Se", 0.3842, 0.33, 0.0035], ["Se", 0.3829, 0.3282, 0.1437], ["W", 0.8834, 0.9953, 0.073], ["Se", 0.5504, 0.6634, 0.0078], ["Se", 0.5496, 0.6622, 0.1432], ["W", 0.7158, 0.1623, 0.0736], ["Se", 0.3828, 0.8287, 0.004], ["Se", 0.3821, 0.8298, 0.1442], ["W", 0.8844, 0.4964, 0.0733], ["Se", 0.55, 0.1621, 0.0035], ["Se", 0.5495, 0.1623, 0.1437], ["W", 0.0507, 0.8294, 0.0728], ["Se", 0.7171, 0.4952, 0.0042], ["Se", 0.7168, 0.4955, 0.1419], ["W", 0.049, 0.3288, 0.0734], ["Se", 0.7154, 0.9951, 0.0046], ["Se", 0.7179, 0.9967, 0.1433], ["O", 0.518, 0.1145, 0.8436], ["Be", 0.527, 0.5037, 0.4022], ["Be", 0.7217, 0.8391, 0.5184], ["Be", 0.4238, 0.8666, 0.2939], ["O", 0.5762, 0.8085, 0.4912], ["N", 0.1661, 0.3969, 0.5531], ["Be", 0.7568, 0.6299, 0.6793], ["O", 0.3335, 0.3694, 0.8673], ["Be", 0.0683, 0.4735, 0.7187], ["Be", 0.9178, 0.6812, 0.618], ["O", 0.4718, 0.6154, 0.4239], ["N", 0.8502, 0.5689, 0.6676], ["Be", 0.7965, 0.7342, 0.3877], ["Be", 0.8099, 0.1458, 0.8129], ["Be", 0.3051, 0.1808, 0.4921], ["O", 0.7557, 0.4102, 0.3759], ["Be", 0.2651, 0.7811, 0.548], ["O", 0.9335, 0.2636, 0.4923], ["Be", 0.9514, 0.6402, 0.824], ["Be", 0.2919, 0.4779, 0.8754], ["O", 0.5332, 0.8747, 0.7404], ["Be", 0.2373, 0.9213, 0.3371], ["O", 0.0139, 0.6074, 0.3671], ["Be", 0.4471, 0.6723, 0.4834], ["Be", 0.9071, 0.298, 0.3009], ["O", 0.9669, 0.5296, 0.85], ["Be", 0.3921, 0.1119, 0.8208], ["O", 0.4162, 0.8794, 0.5592], ["O", 0.4322, 0.2332, 0.6385], ["O", 0.9159, 0.2886, 0.8307], ["Be", 0.6816, 0.967, 0.7238], ["N", 0.1782, 0.4322, 0.7323], ["O", 0.8363, 0.9903, 0.4894], ["O", 0.5585, 0.1843, 0.4391], ["N", 0.0011, 0.5133, 0.4802], ["Be", 0.659, 0.8523, 0.2842], ["Be", 0.8265, 0.9817, 0.4206], ["Be", 0.8677, 0.7408, 0.7808], ["Be", 0.8184, 0.8579, 0.7285], ["Be", 0.3169, 0.5721, 0.3939], ["O", 0.2874, 0.689, 0.3898], ["Be", 0.6039, 0.765, 0.4291], ["Be", 0.6427, 0.8859, 0.8658], ["O", 0.4954, 0.7801, 0.2888], ["O", 0.4871, 0.5382, 0.2884], ["Be", 0.4851, 0.4464, 0.8509], ["O", 0.2922, 0.0762, 0.3184], ["Be", 0.132, 0.423, 0.3643], ["N", 0.2551, 0.4866, 0.3185], ["N", 0.9352, 0.9073, 0.7753], ["O", 0.0312, 0.1697, 0.6954], ["Be", 0.6095, 0.0705, 0.4374], ["Be", 0.5573, 0.3854, 0.5023], ["O", 0.7174, 0.3589, 0.8104], ["O", 0.1728, 0.9702, 0.7088], ["N", 0.0084, 0.0137, 0.2864], ["Be", 0.4301, 0.0604, 0.4612], ["O", 0.7564, 0.2603, 0.2913], ["O", 0.753, 0.0151, 0.2821], ["N", 0.734, 0.7592, 0.2711], ["Be", 0.917, 0.0867, 0.2763], ["Be", 0.5212, 0.5774, 0.6437], ["O", 0.634, 0.4468, 0.5609], ["O", 0.8062, 0.6318, 0.8327], ["Be", 0.9642, 0.5926, 0.7169], ["O", 0.2585, 0.2658, 0.2888], ["Be", 0.2223, 0.6806, 0.6506], ["Be", 0.2534, 0.323, 0.4191], ["N", 0.8786, 0.6669, 0.4336], ["O", 0.3156, 0.6165, 0.5113], ["Be", 0.7952, 0.2594, 0.7253], ["O", 0.5176, 0.027, 0.2969], ["Be", 0.5731, 0.0234, 0.8601], ["Be", 0.7962, 0.1044, 0.4788], ["O", 0.952, 0.8309, 0.6386], ["Be", 0.9925, 0.9707, 0.3525], ["Be", 0.7098, 0.6125, 0.5659], ["Be", 0.7846, 0.0112, 0.6175], ["O", 0.2739, 0.1124, 0.8537], ["Be", 0.3286, 0.8256, 0.4143], ["N", 0.7507, 0.082, 0.4111], ["Be", 0.626, 0.1268, 0.6576], ["O", 0.7858, 0.8979, 0.5789], ["N", 0.473, 0.5948, 0.7045], ["O", 0.2165, 0.9801, 0.6021], ["Be", 0.3229, 0.0178, 0.7303], ["N", 0.1014, 0.2026, 0.8083], ["Be", 0.32, 0.2646, 0.6599], ["O", 0.4247, 0.4537, 0.6065], ["Be", 0.7109, 0.6613, 0.8699], ["N", 0.2574, 0.8131, 0.2991], ["O", 0.4174, 0.2901, 0.5258], ["O", 0.2091, 0.2312, 0.6178], ["Be", 0.0593, 0.3161, 0.8271], ["O", 0.7395, 0.6925, 0.7357], ["O", 0.3174, 0.3162, 0.7194], ["O", 0.6666, 0.5909, 0.3667], ["N", 0.4362, 0.1759, 0.7574], ["Be", 0.7143, 0.1711, 0.5616], ["N", 0.0034, 0.2581, 0.2662], ["Be", 0.4348, 0.8993, 0.6214], ["Be", 0.8978, 0.3764, 0.5118], ["Be", 0.0221, 0.2648, 0.5451], ["Be", 0.2308, 0.2297, 0.8432], ["Be", 0.1673, 0.7546, 0.7481], ["N", 0.1925, 0.4258, 0.4275], ["N", 0.7823, 0.9354, 0.682], ["Be", 0.5207, 0.9208, 0.5064], ["O", 0.9594, 0.1363, 0.5843], ["O", 0.6833, 0.6576, 0.6282], ["N", 0.449, 0.9344, 0.448], ["Be", 0.7975, 0.4182, 0.689], ["O", 0.5248, 0.2596, 0.3346], ["Be", 0.3599, 0.4245, 0.3174], ["N", 0.7804, 0.1175, 0.7464], ["O", 0.7891, 0.3315, 0.557], ["Be", 0.1717, 0.1079, 0.2877], ["O", 0.7015, 0.0871, 0.6157], ["Be", 0.3759, 0.2468, 0.3361], ["O", 0.3415, 0.6747, 0.7773], ["Be", 0.4788, 0.3524, 0.5861], ["N", 0.914, 0.4232, 0.7347], ["Be", 0.1775, 0.7073, 0.3549], ["O", 0.171, 0.4655, 0.8446], ["O", 0.596, 0.4305, 0.4413], ["Be", 0.8932, 0.8487, 0.2866], ["N", 0.8858, 0.6245, 0.5544], ["O", 0.6993, 0.4818, 0.2776], ["Be", 0.6017, 0.3059, 0.4021], ["O", 0.0508, 0.9878, 0.5179], ["Be", 0.4356, 0.7104, 0.7202], ["O", 0.6722, 0.7725, 0.8798], ["Be", 0.8834, 0.0881, 0.7103], ["Be", 0.5471, 0.6481, 0.9092], ["Be", 0.2127, 0.5533, 0.5601], ["Be", 0.5761, 0.5841, 0.7475], ["Be", 0.1666, 0.3391, 0.2828], ["O", 0.2082, 0.1991, 0.4551], ["N", 0.1834, 0.8498, 0.3973], ["Be", 0.2284, 0.4644, 0.4923], ["Be", 0.1375, 0.2706, 0.7403], ["Be", 0.1631, 0.9557, 0.5403], ["N", 0.9668, 0.3536, 0.3672], ["Be", 0.0099, 0.052, 0.7968], ["O", 0.4938, 0.8655, 0.8534], ["O", 0.9862, 0.0367, 0.4052], ["Be", 0.6455, 0.5935, 0.2981], ["Be", 0.4328, 0.3187, 0.7563], ["O", 0.7218, 0.6993, 0.5135], ["Be", 0.8572, 0.2138, 0.3899], ["Be", 0.1069, 0.9312, 0.6487], ["Be", 0.0696, 0.0657, 0.4593], ["Be", 0.4533, 0.1115, 0.3125], ["Be", 0.9679, 0.5927, 0.4345], ["Be", 0.3603, 0.0727, 0.626], ["O", 0.2933, 0.0389, 0.489], ["Be", 0.426, 0.8232, 0.7949], ["Be", 0.7379, 0.5298, 0.4062], ["Be", 0.5877, 0.2251, 0.7952], ["Be", 0.6773, 0.0986, 0.2919], ["N", 0.6756, 0.266, 0.6885], ["O", 0.3736, 0.7727, 0.6639], ["N", 0.7272, 0.0481, 0.8653], ["Be", 0.9066, 0.455, 0.3646], ["Be", 0.233, 0.5307, 0.7862], ["Be", 0.4126, 0.6201, 0.2927], ["Be", 0.2705, 0.3683, 0.5875], ["N", 0.0171, 0.7274, 0.7682], ["Be", 0.0543, 0.8828, 0.75], ["Be", 0.5145, 0.2021, 0.6924], ["O", 0.4011, 0.6187, 0.8971], ["N", 0.4526, 0.0258, 0.6637], ["Be", 0.0063, 0.751, 0.3837], ["Be", 0.688, 0.4743, 0.8097], ["Be", 0.4219, 0.8991, 0.7084], ["O", 0.3151, 0.8827, 0.7578], ["O", 0.127, 0.6397, 0.7009], ["Be", 0.2063, 0.892, 0.461], ["Be", 0.0241, 0.6395, 0.5255], ["O", 0.1789, 0.653, 0.5889], ["Be", 0.8029, 0.8321, 0.6325], ["O", 0.9319, 0.8106, 0.3461], ["Be", 0.0637, 0.1772, 0.6336], ["O", 0.3831, 0.3661, 0.3779], ["O", 0.6597, 0.0762, 0.511], ["O", 0.1525, 0.7989, 0.5153], ["O", 0.7371, 0.8292, 0.401], ["N", 0.5454, 0.4563, 0.7882], ["Be", 0.8453, 0.6846, 0.4972], ["Be", 0.7799, 0.4612, 0.5691], ["Be", 0.6863, 0.354, 0.3114], ["Be", 0.3266, 0.4615, 0.7144], ["Be", 0.0346, 0.4019, 0.4459], ["O", 0.586, 0.5376, 0.8961], ["Be", 0.8774, 0.3946, 0.8084], ["Be", 0.9265, 0.003, 0.5429], ["H", 0.9897, 0.2656, 0.2244], ["H", 0.2152, 0.7907, 0.2603], ["H", 0.7178, 0.7457, 0.229], ["H", 0.7103, 0.4803, 0.2377], ["H", 0.7886, 0.1007, 0.8976], ["H", 0.4027, 0.6999, 0.8825], ["H", 0.0503, 0.5287, 0.8568], ["H", 0.27, 0.0875, 0.8926]]}, "structure_after_r2scan": {"lattice_angstrom": [[11.424, 0.0, 0.0], [-5.712, 9.894, 0.0], [0.0, 0.0, 23.862]], "sites_fractional": [["W", 0.2261, 0.6397, 0.073], ["Se", 0.8917, 0.3052, 0.0014], ["Se", 0.8903, 0.3071, 0.1414], ["W", 0.3924, 0.9729, 0.0729], ["Se", 0.0611, 0.64, 0.0018], ["Se", 0.0584, 0.6393, 0.1422], ["W", 0.227, 0.1405, 0.0723], ["Se", 0.8929, 0.8062, 0.0017], ["Se", 0.8948, 0.8065, 0.1423], ["W", 0.39, 0.4698, 0.0733], ["Se", 0.0588, 0.1392, 0.0022], ["Se", 0.0595, 0.1389, 0.1421], ["W", 0.5581, 0.8086, 0.0744], ["Se", 0.2237, 0.4709, 0.0035], ["Se", 0.2241, 0.4713, 0.1432], ["W", 0.5585, 0.3059, 0.0719], ["Se", 0.227, 0.9737, 0.0023], ["Se", 0.2254, 0.9731, 0.1425], ["W", 0.7282, 0.6404, 0.0725], ["Se", 0.3928, 0.3066, 0.002], ["Se", 0.393, 0.3052, 0.1432], ["W", 0.8925, 0.9718, 0.0725], ["Se", 0.5586, 0.642, 0.007], ["Se", 0.5583, 0.6383, 0.1427], ["W", 0.7254, 0.1394, 0.0723], ["Se", 0.3925, 0.8067, 0.0032], ["Se", 0.3907, 0.8068, 0.144], ["W", 0.8932, 0.4732, 0.0712], ["Se", 0.5587, 0.1388, 0.0021], ["Se", 0.5593, 0.1401, 0.1426], ["W", 0.0596, 0.8063, 0.0719], ["Se", 0.726, 0.4731, 0.0016], ["Se", 0.7268, 0.4725, 0.1408], ["W", 0.0572, 0.305, 0.0725], ["Se", 0.7246, 0.9713, 0.0035], ["Se", 0.7275, 0.9746, 0.1432], ["O", 0.5127, 0.1121, 0.8439], ["Be", 0.5247, 0.5087, 0.4029], ["Be", 0.7219, 0.8456, 0.5194], ["Be", 0.4201, 0.871, 0.2931], ["O", 0.5756, 0.8139, 0.4932], ["N", 0.1758, 0.4112, 0.5492], ["Be", 0.7556, 0.6312, 0.6793], ["O", 0.3294, 0.3659, 0.8683], ["Be", 0.0652, 0.4756, 0.7203], ["Be", 0.919, 0.6863, 0.6185], ["O", 0.4677, 0.6214, 0.4258], ["N", 0.8506, 0.5716, 0.6673], ["Be", 0.7959, 0.7401, 0.3874], ["Be", 0.8072, 0.1474, 0.8135], ["Be", 0.3019, 0.186, 0.4932], ["O", 0.7543, 0.4166, 0.3755], ["Be", 0.2729, 0.7733, 0.5422], ["O", 0.9363, 0.2711, 0.4892], ["Be", 0.9503, 0.6411, 0.825], ["Be", 0.2881, 0.4748, 0.8764], ["O", 0.5297, 0.8773, 0.7432], ["Be", 0.2331, 0.9265, 0.3357], ["O", 0.0135, 0.6136, 0.366], ["Be", 0.44, 0.6869, 0.4826], ["Be", 0.9049, 0.3027, 0.3009], ["O", 0.965, 0.5313, 0.8522], ["Be", 0.3868, 0.1088, 0.82], ["O", 0.4182, 0.8855, 0.5608], ["O", 0.4318, 0.2392, 0.6391], ["O", 0.9123, 0.2895, 0.8322], ["Be", 0.678, 0.9685, 0.7273], ["N", 0.1751, 0.4336, 0.733], ["O", 0.8348, 0.995, 0.4895], ["O", 0.5573, 0.1878, 0.4376], ["N", 0.0013, 0.519, 0.4796], ["Be", 0.6574, 0.8585, 0.2835], ["Be", 0.8246, 0.9858, 0.4208], ["Be", 0.8659, 0.7404, 0.7813], ["Be", 0.8116, 0.8553, 0.7296], ["Be", 0.3149, 0.5798, 0.3916], ["O", 0.2898, 0.6991, 0.3872], ["Be", 0.6045, 0.7672, 0.4318], ["Be", 0.6405, 0.8854, 0.8672], ["O", 0.4935, 0.7858, 0.2868], ["O", 0.4855, 0.543, 0.2879], ["Be", 0.4812, 0.4427, 0.8516], ["O", 0.2909, 0.083, 0.3182], ["Be", 0.1296, 0.4301, 0.3629], ["N", 0.2537, 0.4932, 0.3175], ["N", 0.9301, 0.9065, 0.7758], ["O", 0.0276, 0.1708, 0.6928], ["Be", 0.6053, 0.0728, 0.4345], ["Be", 0.5583, 0.3908, 0.5027], ["O", 0.7134, 0.3588, 0.8122], ["O", 0.1706, 0.9732, 0.7096], ["N", 0.0077, 0.0192, 0.286], ["Be", 0.4294, 0.0662, 0.4619], ["O", 0.754, 0.2654, 0.2908], ["O", 0.7512, 0.0213, 0.2812], ["N", 0.733, 0.7654, 0.2706], ["Be", 0.9155, 0.0923, 0.2762], ["Be", 0.5228, 0.5849, 0.6432], ["O", 0.6365, 0.4505, 0.561], ["O", 0.8041, 0.6312, 0.8332], ["Be", 0.9625, 0.5951, 0.7176], ["O", 0.259, 0.2735, 0.2882], ["Be", 0.2194, 0.6838, 0.6523], ["Be", 0.2505, 0.3308, 0.421], ["N", 0.878, 0.6732, 0.4331], ["O", 0.3042, 0.6436, 0.509], ["Be", 0.7931, 0.2626, 0.7263], ["O", 0.5147, 0.032, 0.2977], ["Be", 0.5702, 0.0238, 0.861], ["Be", 0.7945, 0.1097, 0.4792], ["O", 0.9514, 0.8355, 0.6396], ["Be", 0.991, 0.9749, 0.3523], ["Be", 0.7115, 0.6174, 0.5658], ["Be", 0.7519, 0.9894, 0.6231], ["O", 0.2671, 0.109, 0.8527], ["Be", 0.3298, 0.833, 0.4138], ["N", 0.7472, 0.0851, 0.4112], ["Be", 0.621, 0.1286, 0.6602], ["O", 0.7841, 0.9052, 0.5806], ["N", 0.4713, 0.5978, 0.7045], ["O", 0.2149, 0.9871, 0.6023], ["Be", 0.3221, 0.0206, 0.7294], ["N", 0.0971, 0.2031, 0.8079], ["Be", 0.3183, 0.2685, 0.6603], ["O", 0.4313, 0.466, 0.6038], ["Be", 0.7095, 0.6597, 0.8704], ["N", 0.2535, 0.8184, 0.297], ["O", 0.4181, 0.2948, 0.5259], ["O", 0.2137, 0.2473, 0.6177], ["Be", 0.0554, 0.3163, 0.8277], ["O", 0.7373, 0.6908, 0.7362], ["O", 0.3146, 0.3184, 0.7198], ["O", 0.6638, 0.5961, 0.3668], ["N", 0.4344, 0.1792, 0.7581], ["Be", 0.7188, 0.1763, 0.5646], ["N", 0.0029, 0.2636, 0.2661], ["Be", 0.4274, 0.9022, 0.6229], ["Be", 0.9012, 0.382, 0.5124], ["Be", 0.0341, 0.2745, 0.5393], ["Be", 0.2256, 0.2274, 0.8431], ["Be", 0.1649, 0.7575, 0.7497], ["N", 0.191, 0.436, 0.4259], ["N", 0.7724, 0.9314, 0.684], ["Be", 0.5246, 0.9321, 0.5086], ["O", 0.9748, 0.1503, 0.5779], ["O", 0.6852, 0.6629, 0.6282], ["N", 0.4481, 0.9391, 0.4496], ["Be", 0.7959, 0.4213, 0.6893], ["O", 0.5232, 0.2671, 0.3343], ["Be", 0.3585, 0.4309, 0.3175], ["N", 0.7792, 0.1204, 0.7469], ["O", 0.796, 0.3373, 0.5594], ["Be", 0.1712, 0.1153, 0.2888], ["O", 0.6959, 0.0869, 0.6189], ["Be", 0.3749, 0.2544, 0.3362], ["O", 0.3384, 0.6752, 0.779], ["Be", 0.4807, 0.3594, 0.5861], ["N", 0.9113, 0.4266, 0.7366], ["Be", 0.1773, 0.7157, 0.3539], ["O", 0.1684, 0.465, 0.8456], ["O", 0.5945, 0.4353, 0.4414], ["Be", 0.8925, 0.8546, 0.2861], ["N", 0.887, 0.6315, 0.5546], ["O", 0.6994, 0.4887, 0.2775], ["Be", 0.6009, 0.3124, 0.4024], ["O", 0.0467, 0.9852, 0.5171], ["Be", 0.4324, 0.7122, 0.7213], ["O", 0.6694, 0.7706, 0.8801], ["Be", 0.8798, 0.0907, 0.7086], ["Be", 0.5443, 0.6447, 0.9072], ["Be", 0.2108, 0.5605, 0.5617], ["Be", 0.5732, 0.5848, 0.7477], ["Be", 0.1662, 0.3459, 0.2822], ["O", 0.2033, 0.2066, 0.4575], ["N", 0.1827, 0.8563, 0.3963], ["Be", 0.2216, 0.4867, 0.4891], ["Be", 0.1321, 0.271, 0.7393], ["Be", 0.1603, 0.9546, 0.5404], ["N", 0.9638, 0.3587, 0.367], ["Be", 0.0043, 0.0519, 0.7967], ["O", 0.491, 0.8648, 0.8557], ["O", 0.9851, 0.0404, 0.4051], ["Be", 0.644, 0.6001, 0.2982], ["Be", 0.429, 0.3208, 0.7569], ["O", 0.7224, 0.7059, 0.5139], ["Be", 0.8533, 0.2192, 0.3907], ["Be", 0.1061, 0.9365, 0.6493], ["Be", 0.0671, 0.0681, 0.4598], ["Be", 0.4515, 0.118, 0.3131], ["Be", 0.9686, 0.5998, 0.4343], ["Be", 0.359, 0.0786, 0.6258], ["O", 0.2926, 0.0452, 0.4883], ["Be", 0.4232, 0.823, 0.7972], ["Be", 0.737, 0.536, 0.4062], ["Be", 0.5833, 0.2264, 0.7967], ["Be", 0.6745, 0.1034, 0.2919], ["N", 0.6736, 0.2697, 0.6895], ["O", 0.371, 0.7762, 0.666], ["N", 0.7245, 0.0479, 0.8663], ["Be", 0.9053, 0.4619, 0.364], ["Be", 0.2298, 0.5313, 0.7873], ["Be", 0.4123, 0.6261, 0.2914], ["Be", 0.2778, 0.3808, 0.5848], ["N", 0.0145, 0.7297, 0.7694], ["Be", 0.052, 0.8856, 0.7505], ["Be", 0.5127, 0.2082, 0.6934], ["O", 0.3984, 0.6158, 0.8986], ["N", 0.4464, 0.0289, 0.6662], ["Be", 0.0054, 0.7568, 0.3832], ["Be", 0.6847, 0.4745, 0.8104], ["Be", 0.4185, 0.9011, 0.7106], ["O", 0.3122, 0.8857, 0.7597], ["O", 0.1245, 0.6427, 0.7028], ["Be", 0.2065, 0.897, 0.4607], ["Be", 0.0249, 0.6469, 0.525], ["O", 0.1777, 0.6579, 0.591], ["Be", 0.8052, 0.8347, 0.6324], ["O", 0.9302, 0.8151, 0.3452], ["Be", 0.0654, 0.1869, 0.6305], ["O", 0.3799, 0.372, 0.3785], ["O", 0.6627, 0.0837, 0.5135], ["O", 0.1558, 0.8025, 0.5146], ["O", 0.7352, 0.8334, 0.4013], ["N", 0.542, 0.4578, 0.7889], ["Be", 0.8467, 0.6929, 0.4973], ["Be", 0.7833, 0.4665, 0.5698], ["Be", 0.6852, 0.3598, 0.3112], ["Be", 0.3239, 0.4637, 0.7145], ["Be", 0.0297, 0.4057, 0.4431], ["O", 0.5841, 0.5349, 0.8964], ["Be", 0.8737, 0.3957, 0.8099], ["Be", 0.9272, 0.0123, 0.5431], ["H", 0.9905, 0.2722, 0.2243], ["H", 0.2108, 0.7958, 0.2583], ["H", 0.716, 0.7501, 0.2285], ["H", 0.7189, 0.4917, 0.2382], ["H", 0.7874, 0.1027, 0.8978], ["H", 0.3991, 0.6968, 0.8842], ["H", 0.0481, 0.5287, 0.8579], ["H", 0.2654, 0.085, 0.8917]]}, "definitions": "The barrier for holes is the channel's valence edge less the insulator's, and that for electrons is the insulator's conduction edge less the channel's. By our own rule, the glass's valence edge passes over one filled level for every 20 anions, which in oxides usually puts it 0.2 to 0.7 eV under the highest, and with nitrogen can put it further. Its conduction edge passes over up to as many empty levels that are spread over fewer than ten atoms.", "run_times": ["r²SCAN and HSE06 on the channel in our DFT code, 2 runs (3 to 12 atoms): 24 to 45 s each on 16 vCPUs (AMD EPYC, Intel Xeon).", "melt, quench and vibrations of the glass with PET-MAD, 6 runs (161 atoms): 1,662 to 3,516 s each on 4 vCPUs (AMD EPYC, Intel Xeon).", "r²SCAN relaxation of the glass in our DFT code, 6 runs (161 atoms): 75 to 212 s each on 16 vCPUs (AMD EPYC).", "levels of the glass in our DFT code, once with HSE06 and twice with dielectric-dependent PBE0, 6 runs (161 atoms): 147 to 275 s each on 16 vCPUs (AMD EPYC).", "melt and quench of the film with PET-MAD, 16 runs (204 atoms): 2,471 to 4,709 s each on 4 vCPUs (AMD EPYC, Intel Xeon).", "relaxation of the sheet on the film with PET-MAD and D3, 16 runs (240 atoms): 630 to 1,949 s each on 4 vCPUs (AMD EPYC, Intel Xeon).", "r²SCAN+rVV10 relaxation of the stack in our DFT code, 16 runs (240 atoms): 73 to 220 s each on 16 vCPUs (AMD EPYC, Intel Xeon)."]}